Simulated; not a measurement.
{"formula": "Na3AlF6", "space_group": "P2_1/c", "property": "the electronic and static permittivities, Born charges and optical vibrations at Γ", "method": {"name": "the dielectric response, starting from the crystal as relaxed in BLYP", "program": "our DFT code", "run_in": "BLYP", "as_run": ["Our DFT code calculated the response to a field and the vibrations at Γ by perturbation theory in BLYP, for the relaxed crystal."], "by_quantity": ["birefringence: BLYP, of the electrons alone, at long wavelengths; in size", "refractive index: BLYP, of the electrons alone, at long wavelengths"], "in_general": "Perturbation theory gives the electronic permittivity and, except in most magnets, the Born charges. Where it can't take the ground state's functional, another stands in. Harmonic vibrations give the ions' part. Against measurements, r²SCAN's electronic permittivity was typically 5% off (HSE06's 2%), at worst 31% high or 66% low, and the top frequency 3%. Across 120 crystals, r²SCAN's static permittivity was typically 4% off below 20, and 21% above. Our DFT code gives the electrons' response and force constants. A repeat uses VASP. Our own scripts take slopes where runs give only forces or Berry phases, impose symmetry and sum rules, find the modes, and apply Gonze and Lee's formulas."}, "notes": ["Our DFT code calculated the response to a field and the vibrations at Γ by perturbation theory in BLYP, for the relaxed crystal."], "values": {"electronic_permittivity": 1.86, "static_permittivity": 7.7, "refractive_index": 1.364, "birefringence": 0.002, "lowest_optical_vibration_at_Γ_in_cm⁻¹": 64, "highest_vibration_at_Γ_without_the_longitudinal_shift_in_cm⁻¹": 576, "highest_vibration_at_Γ_with_the_longitudinal_shift_in_cm⁻¹": 635}, "structure": {"cell": {"a": 5.502, "b": 5.703, "c": 9.652, "beta": 124.56}, "sites": [["Na", "2a", 0, 0, 0], ["Na", "4e", 0.2291, 0.0514, 0.7443], ["Al", "2d", 0.5, 0, 0.5], ["F", "4e", 0.1819, 0.1753, 0.4535], ["F", "4e", 0.2662, 0.7341, 0.4303], ["F", "4e", 0.3924, 0.0529, 0.2832]], "relaxed_in": "BLYP", "starting_structure": "a measured one from the Crystallography Open Database"}, "notes_on_the_results": {"notes": ["Electronic permittivity ε∞, with the ions held: 1.86 along b, and from 1.86 to 1.86 in the plane of a and c, with a mean of 1.86. Well below the gap and above the vibrations, the mean gives a refractive index of 1.364, and the birefringence is 0.002.", "Born charges in e, as means over directions: Na1 +1.07, Na2 +1.08, Al +2.70, F1 −0.99 (principal values −1.25, −0.87 and −0.85), F2 −0.99 (principal values −1.28, −0.86 and −0.83), F3 −0.98 (principal values −1.26, −0.87 and −0.82).", "Static permittivity, with the ions free and the cell held: 6.12 along b, and from 6.00 to 10.8 in the plane of a and c, with a mean of 7.65. Of the 5.79 that the ions add to the mean, 1.77 comes from the vibration at 78 cm⁻¹ (kinetic energy 64% F, 25% Na and 11% Al), 0.79 from that at 161 cm⁻¹ (50% Na and 47% F) and 0.60 from that at 143 cm⁻¹ (59% Na and 31% F). The polar vibrations' mean frequency, weighted by what each adds and taken over inverse squares, is 116 cm⁻¹.", "Optical vibrations at Γ, without the longitudinal shift, run from 64 to 576 cm⁻¹, and number 57. The lowest one's kinetic energy is 75% F and 25% Na, and the highest one's 65% Al and 34% F. With the field that a long polar wave brings, the highest frequency in any direction is 635 cm⁻¹, and that vibration's kinetic energy is 60% Al and 38% F."]}, "run_times": {"this_calculation": ["Our DFT code, BLYP DFPT Γ-point phonons, permittivity and Born charges with their ground state (20 atoms, 36 k-points): 1.9 min on 16 vCPUs (AMD EPYC)."]}}